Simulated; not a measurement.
{"formula": "GaAl2P3", "space_group": "Cc", "property": "effective masses", "method": {"name": "r²SCAN without spin–orbit coupling or phonons, as the bare bands' conductivity masses, averaged over each edge's carriers at 300 K", "program": "The DFT code and BoltzTraP2 26.3.1", "known_error": "In our tests against HSE06 with spin–orbit coupling, r²SCAN's mean masses were 8% off for the electrons of 12 semiconductors and 13% off for the holes of nine, which were mostly too light."}, "notes": ["A carrier's mass is the harmonic mean over directions.", "The distance to the next band is the least at one k-point, among the states within 0.1 eV of the edge.", "Coordinates of k are in the reciprocal axes of the conventional cell.", "The remaining notes are on the crystal's structure and ground state.", "The gap in r²SCAN is typically 20 to 30% too narrow, by our tests."], "values": {"electron_mass_mₑ": 0.36, "electron_masses_by_direction_mₑ": {"at 4° from the normal to the bc plane": 0.35, "along b": 0.36, "at 4° from c": 0.38}, "electron_density_of_states_mass_mₑ": 0.84, "effective_density_of_conduction_states_at_300_K_per_cm3": 1.9e+19, "conduction_bottom_at": "zone-boundary point k = (0, 1, 0)", "distance_to_the_next_conduction_band_eV": 0.48, "hole_mass_mₑ": 0.56, "hole_masses_by_direction_mₑ": {"at 23° from the normal to the bc plane": 0.55, "along b": 0.56, "at 23° from c": 0.56}, "hole_density_of_states_mass_mₑ": 1.9, "effective_density_of_valence_states_at_300_K_per_cm3": 6.8e+19, "valence_top_at": "Γ", "distance_to_the_next_valence_band_eV": 0.0}, "structure": {"cell": {"a": 6.702, "b": 11.606, "c": 6.701, "beta": 109.48}, "sites": [["Ga", "4a", 0, 0.0831, 0], ["Al", "4a", 0.0002, 0.2498, 0.5001], ["Al", "4a", 0.4997, 0.0833, 0.5], ["P", "4a", 0.3749, 0.4168, 0.1252], ["P", "4a", 0.3752, 0.2502, 0.6251], ["P", "4a", 0.3749, 0.0834, 0.125]], "relaxed_in": "r²SCAN", "starting_structure": "a calculated one from the Alexandria database"}, "ground_state": {"method": "r²SCAN", "program": "dft", "energy_above_hull_meV_per_atom": 3, "magnetic_order": "none"}, "notes_on_the_results": {"notes": ["Three bands meet at the valence top."]}, "run_times": {"this_property": ["r²SCAN single point with band energies, 5 runs (12 atoms, 36 k-points): from 6 s (bands at 68 k-points) to 20 s (bands at 320 k-points) on 16 vCPUs (AMD EPYC), summing to 82 s.", "r²SCAN single point with band energies (12 atoms, 36 k-points, bands at 1 k-point): 6 s on 4 vCPUs (AMD EPYC).", "BoltzTraP2, band interpolation and Boltzmann transport (12 atoms, 4 bands, 582 irreducible k-points): 6 s on 4 vCPUs (Intel Xeon).", "Together these used 23 vCPU-minutes."]}}